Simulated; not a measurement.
{"formula": "CoNi", "space_group": "Pmmn", "property": "relaxed structure and formation energy", "method": {"name": "r²SCAN", "program": "dft", "known_error": "On magnetic metals in our tests, it missed measured formation enthalpies by 0.08 eV per atom and volumes by 2% on average. Its competing phases and elements may have used any of our builds. Put on one zero, their energies agreed within 0.13 meV per atom in nine of ten, but about one magnetic run in fifty ended in another state."}, "notes": ["A learned potential took the relaxation's first steps, and DFT finished it. No distortion of lower symmetry was looked for, except any that an order of spins or orbitals brings, so the crystal may be unstable against one.", "The hull is built from a list of measured and predicted phases of these elements, in the same method. Most of those were relaxed by a learned potential and then loosely by DFT, which in a few left the potential's cell as it was.", "In our tests the cohesive energies of 22 transition metals missed by 0.4 eV per atom on average, and a compound carries its elements' errors in proportion.", "The states at the Fermi level are averaged over about 0.1 eV.", "The formation energy is relative to ferromagnetic fcc Co (lower in r²SCAN than its usual form) and ferromagnetic fcc Ni.", "r²SCAN puts the magnetic metals Cr, Fe and Co too low in energy beside many of their compounds, so one that has been made can seem unstable, most of all where that element is among its competing phases. In our tests, the formation energies of CoSb, Co₂P, Zr₂Co, HfCo₂, FeGe, FeSi and Cr₃Si lay about 0.1 to 0.2 eV per atom above measured ones, but those of Pt's alloys with Cr or Fe (CrPt₃, FePt, FePt₃ and Fe₃Pt) lay about as far below.", "r²SCAN can give a metal moments that are too large, or that the real one lacks, and can choose the wrong order."], "structure": {"origin_choice": 2, "cell": {"a": 2.462, "b": 3.977, "c": 4.325}, "sites": [["Co", "2a", 0.25, 0.25, 0.087], ["Ni", "2b", 0.25, 0.75, 0.4179]], "relaxed_in": "r²SCAN", "before_relaxation": {"source": "a calculated one from the Alexandria database", "space_group": "Pmmn", "origin_choice": 2, "cell": {"a": 2.48, "b": 4.035, "c": 4.351}, "sites": [["Co", "2a", 0.25, 0.25, 0.0855], ["Ni", "2b", 0.25, 0.75, 0.4158]]}}, "values": {"formation_energy_eV_per_atom": 0.011, "energy_above_hull_meV_per_atom": 35, "cohesive_energy_eV_per_atom": 4.68, "band_gap_eV": 0.0, "states_at_fermi_level_per_eV_per_atom": 0.91, "unenhanced_sommerfeld_coefficient_mJ_per_K2_per_mol_of_atoms": 2.13, "density_g_per_cm3": 9.22, "volume_Å3_per_atom": 10.59, "magnetic_order": "ferromagnetic", "kind_of_order_is_decided_in_this_method": true, "net_moment_μB_per_formula_unit": 2.58, "dimensions_of_bonding": 3, "is_polar": false, "nearest_neighbours_Å": {"Ni–Ni": 2.44, "Co–Ni": 2.45}, "neighbours": {"Co": "6 Ni (2 at 2.45, 2 at 2.47 and 2 at 2.51 Å) and 6 Co at 2.46 Å [anticuboctahedron]", "Ni": "6 Ni (4 at 2.44 and 2 at 2.46 Å) and 6 Co (2 at 2.45, 2 at 2.47 and 2 at 2.51 Å) [anticuboctahedron]"}, "lowest_mixture_of_other_formulas": [{"formula": "Co3Ni", "space_group": "P6_3/mmc", "share_of_atoms": 0.609, "formation_energy_eV_per_atom": -0.021, "structure_is_from": "the Materials Project"}, {"formula": "CoNi8", "space_group": "I4/mmm", "share_of_atoms": 0.391, "formation_energy_eV_per_atom": -0.007, "structure_is_from": "Alexandria"}], "energy_above_that_mixture_meV_per_atom": 27}, "measured": ["Measured on NiCo (Fm-3m): saturation moment per atom 1.2 μB (extrapolated to 0 K and infinite field, magnetic induction).", "Measured on CoNi (alloy, Fm-3m): saturation moment per atom 1.235 μB (magnetic induction).", "Measured on Co0.5Ni0.5 (alloy, fcc, Fm-3m): saturation moment per atom 1.173 μB (298 K)."], "notes_on_the_results": {"notes": ["The crystal lies 35 meV per atom above another structure of this formula, one from our own calculations in space group Pmma. That structure has a formation energy of −0.024 eV per atom and 10.6 Å³ per atom, and is listed with 4 atoms in its primitive cell. On its own mesh of k-points, that structure's gap is zero in r²SCAN."]}, "run_times": {"relaxation_and_ground_state": ["The learned potential PET-OMat, first guess at the structure, which DFT may not use (4 atoms): 11 s on 4 vCPUs (AMD EPYC).", "r²SCAN single point, 17 runs: from 8 s (4 atoms, 224 k-points, spin-polarised) to 37 s (8 atoms, 360 k-points, spin-polarised, light settings) on 4 vCPUs, summing to 5.1 min.", "r²SCAN single point, 3 runs (8 atoms, spin-polarised): from 7 s (1,008 k-points) to 14 s (360 k-points, light settings) on 16 vCPUs, summing to 34 s.", "r²SCAN relaxation, 5 runs (spin-polarised): from 10 s (8 atoms, 462 k-points, 6 steps) to 25 s (8 atoms, 448 k-points, 7 steps) on 16 vCPUs (Intel Xeon), summing to 91 s.", "r²SCAN single point with band energies (4 atoms, 4,752 k-points, bands at 750 k-points, spin-polarised): 36 s on 16 vCPUs (Intel Xeon).", "Together these used 64 vCPU-minutes."]}}